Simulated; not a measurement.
{"formula": "CsRb2NpF8", "space_group": "I-4m2", "property": "relaxed structure and formation energy", "method": {"name": "r²SCAN", "program": "dft", "known_error": "On compounds of Pa to Cm in our tests, with or without rVV10, it missed over 50 measured formation enthalpies by 0.07 to 0.08 eV per atom and 147 volumes by 2.2% on average."}, "notes": ["A learned potential took the relaxation's first steps, and DFT finished it. No distortion of lower symmetry was looked for, except any that an order of spins or orbitals brings, so the crystal may be unstable against one.", "The values with spin–orbit coupling rest on a further run, with no atom moved and the spins started along c. All the others leave it out. With Pa to Cm we haven't tested the coupling's effect on the formation energy against measurement, and it can differ much between functionals and between programs.", "The hull is built from a list of measured and predicted phases of these elements, in the same method. Most of those were relaxed by a learned potential and then loosely by DFT, which in a few left the potential's cell as it was.", "In our tests the cohesive energies of Th to Cm missed by up to 1 eV per atom.", "A label such as Rb1 counts that element's sites, in the structure's order.", "The formation energy is relative to bcc Cs, bcc Rb, α-Np and F₂ molecules.", "Our list of phases has no other structure of this formula, so none was compared.", "A partly filled 5f shell has several states in r²SCAN, and a calculation can end in one that is up to 0.1 eV per atom above the lowest, with another gap and another ranking of the magnetic orders.", "The moments on neptunium are the spins alone, without the orbital moment, which opposes the spin and is usually as large or larger. The real moments on neptunium, and their order, may be quite different, or they may vanish.", "Neptunium has no stable isotope, so this crystal is radioactive.", "r²SCAN can choose the wrong magnetic order, or give one to a crystal that really has none."], "caution": "Some of these results are doubtful; see the notes after them.", "values": {"formation_energy_eV_per_atom": -3.378, "energy_above_hull_meV_per_atom": 6, "cohesive_energy_eV_per_atom": 4.51, "band_gap_eV": 0.9, "gap_is_direct": true, "least_direct_gap_eV": 0.9, "density_g_per_cm3": 4.76, "volume_Å3_per_atom": 20.13, "magnetic_order": "ferromagnetic", "kind_of_order_is_decided_in_this_method": false, "net_moment_μB_per_formula_unit": 2.0, "formation_energy_with_spin_orbit_eV_per_atom": -3.393, "band_gap_with_spin_orbit_eV": 0.86, "dimensions_of_bonding": 3, "is_polar": false, "nearest_neighbours_Å": {"Np–F": 2.19, "Rb–F": 2.88, "Cs–F": 2.93}, "neighbours": {"Cs": "8 F at 2.93 Å [distorted CsF₈ cube]", "Rb1": "8 F at 2.90 Å [distorted RbF₈ cube]", "Rb2": "8 F at 2.88 Å [distorted RbF₈ cube]", "Np": "8 F at 2.19 Å [NpF₈ cube]", "F": "1 Np at 2.19 Å, 2 Rb at 2.88 and 2.90 Å and 1 Cs at 2.93 Å"}, "lowest_mixture_of_other_formulas": [{"formula": "Rb3NpF8", "space_group": "I4/mmm", "share_of_atoms": 0.5, "formation_energy_eV_per_atom": -3.388, "structure_is_from": "Alexandria"}, {"formula": "Cs2RbNpF8", "space_group": "I-4m2", "share_of_atoms": 0.5, "formation_energy_eV_per_atom": -3.379, "structure_is_from": "Alexandria"}], "energy_above_that_mixture_meV_per_atom": 6}, "structure": {"cell": {"a": 6.205, "c": 12.547}, "sites": [["Cs", "2a", 0, 0, 0], ["Rb", "2b", 0, 0, 0.5], ["Rb", "2c", 0, 0.5, 0.25], ["Np", "2d", 0, 0.5, 0.75], ["F", "16j", 0.202, 0.2927, 0.6497]], "relaxed_in": "r²SCAN", "before_relaxation": {"source": "a calculated one from the Alexandria database", "space_group": "I-4m2", "cell": {"a": 6.284, "c": 12.684}, "sites": [["Cs", "2a", 0, 0, 0], ["Rb", "2b", 0, 0, 0.5], ["Rb", "2c", 0, 0.5, 0.25], ["Np", "2d", 0, 0.5, 0.75], ["F", "16j", 0.201, 0.2944, 0.6494]]}}, "notes_on_the_results": {"notes": ["The lowest orders that were compared lie within 1 meV per magnetic atom of each other, so in this method the crystal would order only below about 10 K, if at all, unless other pairs of spins couple more strongly.", "The magnetic order is undecided, since the lowest states are too close to rank with confidence.", "The band gap is direct, at Γ. Both edges of the gap belong to the majority spin. The valence bands are as high at the zone-boundary point k = (0.5, 0.5, 0), to within 0.01 eV. r²SCAN puts the filled 5f levels of neptunium too high and the empty ones too low, so the real gap may be much wider than r²SCAN's, as it was by 1.5 to 2 eV in our tests of three dioxides. Here k is in the reciprocal axes of the conventional cell."]}, "run_times": {"relaxation_and_ground_state": ["The learned potential PET-OMat, first guess at the structure, which DFT may not use (12 atoms): 12 s on 4 vCPUs (Intel Xeon).", "r²SCAN single point, 7 runs (12 atoms): from 28 s (75 k-points, light settings) to 87 s (6×6×6 k-mesh, spin-polarised) on 4 vCPUs (Intel Xeon), summing to 6.9 min.", "r²SCAN single point, 8 runs (spin-polarised): from 10 s (12 atoms, 36 k-points) to 74 s (24 atoms, 64 k-points, light settings) on 16 vCPUs, summing to 5.9 min.", "r²SCAN relaxation (12 atoms, 75 k-points, spin-polarised, 4 steps): 53 s on 16 vCPUs (Intel Xeon).", "r²SCAN single point with band energies (12 atoms, 144 k-points, bands at 63 k-points, spin-polarised): 40 s on 16 vCPUs (Intel Xeon).", "r²SCAN single point with band energies, 2 runs (12 atoms, spin-polarised): 61 s (75 k-points, bands at 10 k-points) and 74 s (144 k-points, bands at 7 k-points) on 4 vCPUs (Intel Xeon).", "r²SCAN+SOC single point with band energies (12 atoms, 75 k-points, bands at 10 k-points): 54 s on 16 vCPUs (Intel Xeon).", "Together these used 2.9 vCPU-hours."]}}